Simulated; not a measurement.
{"formula": "Rb2NaHoF6", "space_group": "Fm-3m", "property": "phonon spectrum", "method": {"name": "harmonic phonons by finite displacements in r²SCAN", "program": "Our DFT code for the forces and phonopy 4.13 for the interpolation, with our own scripts for the force constants and sums", "known_error": "In our tests of r²SCAN, 11 of 136 crystals with a measured structure had an imaginary mode, and in 7 crystals whose lowest mode was at 20i to 73i cm⁻¹, VASP's lay within 9 cm⁻¹ of it."}, "notes": ["The force constants are from frozen waves at 8 distinct wavevectors, on a superlattice that is at least 24 Å across.", "The LO–TO splitting is from Born charges and ε∞ found by perturbation theory in our DFT code with r²SCAN.", "The zone's boundary is listed only where a wave doubles the cell.", "The dispersion's lines are in the reciprocal axes of the conventional cell, and run from Γ up to the wave that doubles the primitive cell. At ζ = 0 the longitudinal modes have their shift for that direction.", "A negative frequency is an imaginary one.", "Our tests of these vibrations against measurement had no crystal with a partly filled 4f shell in the core.", "The remaining notes are on the crystal's structure and ground state.", "Ho is calculated as trivalent, with its 4f electrons held in the core, so their moment and levels are left out. Its PAW file is pslibrary's, regenerated with an added f projector that was set by agreement with VASP.", "The gap in r²SCAN is usually too narrow, but the 4f levels that are left out, above all Pr's and Tb's, can really lie inside a wide gap, and make the real one narrower still."], "caution": "Some of these results are doubtful; see the notes after them.", "values": {"has_imaginary_modes": true, "most_imaginary_frequency_cm-1": -37, "most_imaginary_at": "Γ", "highest_frequency_cm-1": 512, "optical_frequencies_at_gamma_cm-1": [-37, -37, -37, 68, 68, 68, 71, 71, 71, 102, 102, 102, 155, 155, 155, 204, 204, 204, 235, 235, 235, 415, 415, 415, 416, 416, 512], "frequencies_at_zone_boundary_cm-1": {"X": [-29, 50, 50, 57, 59, 59, 71, 71, 86, 94, 103, 103, 115, 120, 120, 153, 153, 163, 163, 173, 227, 243, 243, 274, 415, 415, 416, 422, 463, 503], "L": [48, 48, 56, 64, 64, 64, 69, 69, 74, 74, 74, 78, 98, 124, 124, 164, 164, 180, 180, 192, 216, 229, 229, 261, 399, 399, 431, 431, 476, 509]}, "dispersion_cm-1": {"(ζ, 0, 0)": {"ζ = 0": [-37, -37, -37, 0, 0, 0, 68, 68, 68, 71, 71, 97, 102, 102, 102, 155, 155, 204, 204, 204, 209, 235, 235, 250, 415, 415, 416, 416, 474, 512], "ζ = 1/2": [-33, 34, 34, 55, 55, 63, 66, 66, 66, 72, 72, 106, 109, 111, 111, 154, 154, 187, 187, 188, 216, 240, 240, 257, 415, 415, 416, 419, 469, 509], "ζ = 1": [-29, 50, 50, 57, 59, 59, 71, 71, 86, 94, 103, 103, 115, 120, 120, 153, 153, 163, 163, 173, 227, 243, 243, 274, 415, 415, 416, 422, 463, 503]}, "(ζ, ζ, 0)": {"ζ = 0": [-37, -37, -37, 0, 0, 0, 68, 68, 68, 71, 71, 97, 102, 102, 102, 155, 155, 204, 204, 204, 209, 235, 235, 250, 415, 415, 416, 416, 474, 512], "ζ = 1/2": [47, 48, 49, 59, 64, 65, 66, 67, 72, 74, 75, 98, 98, 116, 129, 154, 156, 180, 187, 199, 200, 229, 253, 255, 399, 416, 417, 431, 472, 508], "ζ = 1": [-29, 50, 50, 57, 59, 59, 71, 71, 86, 94, 103, 103, 115, 120, 120, 153, 153, 163, 163, 173, 227, 243, 243, 274, 415, 415, 416, 422, 463, 503]}, "(ζ, ζ, ζ)": {"ζ = 0": [-37, -37, -37, 0, 0, 0, 68, 68, 68, 71, 71, 97, 102, 102, 102, 155, 155, 204, 204, 204, 209, 235, 235, 250, 415, 415, 416, 416, 474, 512], "ζ = 1/4": [18, 32, 32, 38, 38, 56, 66, 66, 66, 74, 74, 94, 94, 114, 114, 157, 157, 195, 195, 200, 211, 232, 232, 255, 404, 404, 426, 426, 475, 511], "ζ = 1/2": [48, 48, 56, 64, 64, 64, 69, 69, 74, 74, 74, 78, 98, 124, 124, 164, 164, 180, 180, 192, 216, 229, 229, 261, 399, 399, 431, 431, 476, 509]}}, "density_of_states": {"bin_width_cm-1": 40, "percent_of_modes": [3, 29, 13, 10, 10, 8, 6, 0, 0, 1, 13, 3, 3], "percent_imaginary": 1.0}, "mean_frequency_cm-1": null, "zero_point_energy_meV_per_atom": null, "vibrational_entropy_J_per_K_mol_atoms": null, "isochoric_heat_capacity_J_per_K_mol_atoms": null}, "structure": {"cell": {"a": 8.804}, "sites": [["Rb", "8c", 0.25, 0.25, 0.25], ["Na", "4a", 0, 0, 0], ["Ho", "4b", 0.5, 0.5, 0.5], ["F", "24e", 0.2562, 0, 0]], "relaxed_in": "r²SCAN", "starting_structure": "a calculated one from the Materials Project"}, "ground_state": {"method": "r²SCAN", "program": "our DFT code", "energy_above_hull_meV_per_atom": 0, "magnetic_order_without_4f_moments": "none"}, "notes_on_the_results": {"notes": ["There are imaginary modes at 3 of the 8 wavevectors that were calculated. The lowest calculated mode is 37i cm⁻¹ at Γ. It has 100% of its kinetic energy on F. F moves furthest. So the crystal would distort at 0 K, unless zero-point motion prevents it. Heat can make such a structure stable, which harmonic phonons can't show.", "The optical frequencies at Γ are without the shift of the longitudinal modes, which takes none above the highest.", "The sums over the modes don't count as values, since they need every mode to be real. With every imaginary mode, which is 1.0% of all, taken as a real one of the same size, the sums over the zone give a mean frequency of 186 cm⁻¹, a zero-point energy of 34.5 meV per atom, and at 298 K an entropy of 36.5 and a heat capacity of 22.7 J/(K·mol of atoms). The lowest gap in the spectrum runs from 130 to 153 cm⁻¹."]}, "run_times": {"this_property": ["Our DFT code, r²SCAN single point, 13 runs: from 11 s (10 atoms, 4×4×4 k-mesh) to 40 s (20 atoms, 32 k-points) on 4 vCPUs (Intel Xeon), summing to 5.9 min.", "Our DFT code, r²SCAN single point, 25 runs (40 atoms, 16 k-points): 15 to 39 s each on 16 vCPUs (Intel Xeon), summing to 11 min.", "Our DFT code, r²SCAN DFPT permittivity and Born charges with their ground state (10 atoms, 4×4×4 k-mesh): 48 s on 4 vCPUs (Intel Xeon).", "phonopy, phonon spectrum and thermal properties from given force constants (10 atoms): 2 s on 4 vCPUs (Intel Xeon).", "phonopy, phonon density of states from given force constants (10 atoms): 3 s on 4 vCPUs (Intel Xeon).", "phonopy, phonon dispersion from given force constants (10 atoms): 1 s on 4 vCPUs (Intel Xeon).", "Together these used 3.3 vCPU-hours."]}}